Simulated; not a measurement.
{"formula": "Li2EuYF8", "space_group": "I-4", "property": "electric field gradients and quadrupole couplings", "method": {"name": "r²SCAN", "program": "dft", "known_error": "In our tests on 74 crystals, none a known magnet or with a U, 83 quadrupole couplings lay typically 10% from the measured ones, but small ones can be far off, and in four salts with nearly degenerate d orbitals Fe's Mössbauer splittings were mostly 1.6 to 3 times too large."}, "notes": ["The gradients are for atoms at rest. Vzz is the tensor's principal value of largest size. A coupling is the size of eQVzz/h, for the isotope's tabulated quadrupole moment Q (Stone, IAEA, INDC(NDS)-0833, 2021). A site's number counts its element's sites in the structure's order.", "Spin–orbit coupling is left out, which can move the gradients at and beside Eu. In our tests it moved some heavy elements' by next to nothing, and Bi's in Bi₂Se₃ by over half.", "The gradients are those of the magnetic state, whose order, uneven filling of the orbitals or slight distortion can give a site a gradient or an asymmetry that the structure's symmetry forbids. Where it makes a site's atoms differ, the largest is given. An NQR line leaves out the hyperfine field of that order, which would split it.", "The remaining notes are on the crystal's structure and ground state.", "r²SCAN puts Eu's filled 4f levels too high, which narrows the gap of a compound of divalent Eu or closes it, and its volume can be 5% too small. It also binds trivalent Eu too weakly, by about 0.6 eV for each Eu atom beyond its usual error, in our test against measurement.", "Beside the open 4f shell of trivalent Ce, Eu or Yb, the gap in r²SCAN usually opens at the 4f levels, and was 4 to 8 times too narrow in our tests on five oxides.", "r²SCAN can choose the wrong magnetic order, or give one to a crystal that really has none."], "caution": "The crystal's structure or ground state is in some doubt; see the notes after the results.", "values": {"sites": {"Li1": {"Vzz_1e21_V_per_m2": 0.085, "asymmetry": 0.0, "Vzz_axis": "along c", "isotope": "7Li", "quadrupole_coupling_size_MHz": 0.082, "highest_NQR_line_MHz": 0.041}, "Li2": {"Vzz_1e21_V_per_m2": 0.118, "asymmetry": 0.0, "Vzz_axis": "along c", "isotope": "7Li", "quadrupole_coupling_size_MHz": 0.114, "highest_NQR_line_MHz": 0.057}, "Eu": {"Vzz_1e21_V_per_m2": null}, "Y": {"Vzz_1e21_V_per_m2": -3.01, "asymmetry": 0.0}, "F1": {"Vzz_1e21_V_per_m2": -3.14, "asymmetry": 0.21}, "F2": {"Vzz_1e21_V_per_m2": -3.16, "asymmetry": 0.39}}}, "structure": {"cell": {"a": 5.185, "c": 10.881}, "sites": [["Li", "2a", 0, 0, 0], ["Li", "2c", 0, 0.5, 0.25], ["Eu", "2b", 0, 0, 0.5], ["Y", "2d", 0, 0.5, 0.75], ["F", "8g", 0.1598, 0.2778, 0.9161], ["F", "8g", 0.1682, 0.7765, 0.3302]], "relaxed_in": "r²SCAN", "starting_structure": "a calculated one from the Alexandria database"}, "ground_state": {"method": "r²SCAN", "program": "dft", "energy_above_hull_meV_per_atom": 1, "magnetic_order": "ferromagnetic", "kind_of_order_is_decided_in_this_method": false}, "notes_on_the_results": {"notes": ["In 10²¹ V/m², Vzz comes out as −7.1 (asymmetry 0.00) at Eu. That isn't given as a value, since the f shell isn't half full, and this calculation can't be relied on for which of its orbitals are filled.", "The remaining notes are on the crystal's structure and ground state.", "Its Eu has a moment of about 6 μB, which marks it as trivalent, or nearly so. The real trivalent ion has no moment in its ground state, since its orbital moment, which is left out here, cancels its spin. r²SCAN also puts its one empty majority-spin 4f level at or just above the Fermi level, which closes any real gap or makes it far too narrow.", "The magnetic order is undecided, since the lowest states are too close to rank with confidence."]}, "run_times": {"this_property": ["r²SCAN single point with electric field gradients (12 atoms, 256 k-points, spin-polarised): 1.9 min on 4 vCPUs (Intel Xeon)."]}}